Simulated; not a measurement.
{"formula": "KI", "space_group": "Fm-3m", "property": "Seebeck coefficient against doping and temperature", "of": {"carriers": "electrons"}, "method": {"name": "Boltzmann equation at a constant relaxation time, on HSE06's bands with spin–orbit coupling, as our own script fitted them to its levels and r²SCAN's", "program": "The DFT code and BoltzTraP2 26.3.1", "known_error": "In our only tests with gaps over 1 eV in r²SCAN, on three oxides and TiCoSb, whose gaps reach 2.2 eV, it fell short of all 14 measured coefficients, typically by a third."}, "notes": ["BoltzTraP2 interpolated the bands from 38 k-points that symmetry leaves distinct, and misses further points near the edges by about 1 meV.", "Each mass is that of one parabolic band with as many electrons and the same conductivity or Seebeck coefficient.", "While one sign of carrier conducts, the coefficient depends on how the relaxation time changes with energy, and not on its length. The second set of values has scattering in proportion to the density of states, which in doped crystals missed measurements by more, nearly always falling short, and sometimes had the wrong sign.", "The highest power factor is sought among the dopings of 10¹⁷ to 10²¹ per cm³ that give the coefficient the carriers' own sign, and leave the Fermi level within 0.5 eV of the gap.", "Doping only moves the Fermi level in the static crystal's bands, which is crude at 10²¹ per cm³. Phonon drag and polarons are left out, and whether the crystal can be so doped or so heated isn't calculated.", "The remaining notes are on the crystal's structure and ground state.", "The gap of a halide in r²SCAN+rVV10 is typically 25 to 35% too narrow, by our tests.", "With spin–orbit coupling a gap in r²SCAN+rVV10 is usually too narrow, so it needn't be nearer the real one than the gap without."], "caution": "Some of these results are doubtful; see the notes after them.", "values": {"net_doping_per_cm3": [1e+18, 1e+19, 1e+20, 1e+21], "seebeck_coefficient_microvolt_per_K": {"300 K": [-351, -166, -47, null], "600 K": [-441, -248, -90, null], "900 K": [-495, -299, -126, null]}, "seebeck_coefficient_with_scattering_by_density_of_states_microvolt_per_K": {"300 K": [-301, -126, -27, null], "600 K": [-391, -200, -56, null], "900 K": [-442, -248, -83, null]}, "conductivity_over_relaxation_time_1e18_per_ohm_m_s": {"300 K": [0.084, 0.83, 7.6, null], "600 K": [0.081, 0.8, 7.5, null], "900 K": [0.078, 0.77, 7.2, null]}, "fermi_level_above_the_conduction_band_bottom_eV": {"300 K": [-0.04, 0.04, 0.22, null], "600 K": [-0.13, 0.0, 0.21, null], "900 K": [-0.25, -0.06, 0.19, null]}, "conductivity_mass_in_electron_masses": {"300 K": [0.34, 0.34, 0.37, null], "600 K": [0.35, 0.35, 0.38, null], "900 K": [0.36, 0.37, 0.39, null]}, "seebeck_mass_in_electron_masses": {"300 K": [0.33, 0.33, 0.34, null], "600 K": [0.33, 0.33, 0.34, null], "900 K": [0.34, 0.34, 0.35, null]}, "highest_power_factor_over_relaxation_time_1e10_W_per_m_K2_s": {"300 K": 2.3, "600 K": 6.5, "900 K": 12}, "doping_at_that_power_factor_per_cm3": {"300 K": 2e+19, "600 K": 5e+19, "900 K": 8e+19}, "seebeck_coefficient_at_that_power_factor_microvolt_per_K": {"300 K": -129, "600 K": -134, "900 K": -138}, "gap_of_these_bands_eV": 4.69}, "structure": {"cell": {"a": 7.005}, "sites": [["K", "4a", 0, 0, 0], ["I", "4b", 0.5, 0.5, 0.5]], "relaxed_in": "r²SCAN+rVV10", "starting_structure": "a measured one from the Crystallography Open Database"}, "ground_state": {"method": "r²SCAN+rVV10", "program": "dft", "energy_above_hull_meV_per_atom": 0, "magnetic_order": "none"}, "notes_on_the_results": {"notes": ["The bands are r²SCAN's, corrected by a fit to HSE06's own levels at 43 k-points. Near the edges the fit misses a point that is left out of it by about 1 meV, on average.", "The bands have a gap of 4.69 eV, against a gap of 4.36 eV in r²SCAN with spin–orbit coupling.", "Within 0.3 eV of their bottom, the conduction bands have minima at Γ (one valley).", "A null Seebeck coefficient at one doping is where the Fermi level would lie over 0.5 eV beyond the gap, which wasn't calculated.", "The remaining notes are on the crystal's structure and ground state.", "Only estimates put some other structures of this formula higher, so one may still be lower. They rest partly on a stored DFT result in the DFT code's r²SCAN, shifted by a fit to the scale of the DFT code's r²SCAN+rVV10, and partly on structures that a learned potential relaxed, and DFT didn't."]}, "run_times": {"this_property": ["r²SCAN single point, 2 runs (2 atoms): 3 s (5×5×5 k-mesh) and 5 s (432 k-points) on 4 vCPUs (AMD EPYC).", "r²SCAN single point with band energies, 2 runs (2 atoms, 5×5×5 k-mesh): 4 s (bands at 2 k-points) and 5 s (bands at 47 k-points) on 4 vCPUs (AMD EPYC).", "r²SCAN+SOC single point with band energies, 4 runs (2 atoms, 5×5×5 k-mesh): from 5 s (bands at 8 k-points) to 10 s (bands at 36 k-points) on 4 vCPUs (AMD EPYC), summing to 30 s.", "Gaussian-process model of a hybrid's correction to the bands, 3 runs: 1 s each on 4 vCPUs (AMD EPYC), summing to 3 s.", "HSE06+SOC single point with band energies, 2 runs (2 atoms, 4×4×4 k-mesh, light settings): 13 s (bands at 7 k-points) and 16 s (bands at 28 k-points) on 16 vCPUs (AMD EPYC).", "BoltzTraP2, band interpolation and Boltzmann transport (2 atoms, 4 bands, 38 irreducible k-points): 5 s on 4 vCPUs (AMD EPYC).", "BoltzTraP2, band interpolation and search for valleys (2 atoms, 4 bands, 38 irreducible k-points): 3 s on 4 vCPUs (AMD EPYC).", "Together these used 12 vCPU-minutes."]}}